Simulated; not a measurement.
{"formula": "SrLaMnFeO6", "space_group": "Pmma", "property": "band gap", "method": {"name": "HSE06, without phonons or spin–orbit coupling", "program": "dft", "known_error": "In our tests on 44 magnetic insulators of 3d metals, HSE06 missed the measured gap, mostly an edge of absorption, by 0.7 eV on average, and was usually too wide."}, "notes": ["Coordinates of k are in the reciprocal axes of the conventional cell.", "The remaining notes are on the crystal's structure and ground state.", "r²SCAN+U can choose the wrong magnetic order, or give one to a crystal that really has none."], "values": {"band_gap_eV": 1.92, "gap_type": "indirect", "valence_top_at": "zone-boundary point k = (0, 0.5, 0.5)", "conduction_bottom_at": "Γ", "least_direct_gap_eV": 2.32, "least_direct_gap_at": "zone-boundary point k = (0, 0, 0.5)", "sizes_of_the_largest_moments_within_atomic_spheres_μB": {"Fe": 3.88, "Mn": 2.67}}, "structure": {"cell": {"a": 5.488, "b": 7.683, "c": 10.99}, "sites": [["Sr", "2e", 0.25, 0, 0.1182], ["Sr", "2f", 0.25, 0.5, 0.122], ["La", "2e", 0.25, 0, 0.6288], ["La", "2f", 0.25, 0.5, 0.6297], ["Mn", "4k", 0.25, 0.2535, 0.8776], ["Fe", "4k", 0.25, 0.2468, 0.3727], ["O", "2e", 0.25, 0, 0.3451], ["O", "2e", 0.25, 0, 0.8526], ["O", "2f", 0.25, 0.5, 0.4018], ["O", "2f", 0.25, 0.5, 0.8954], ["O", "4g", 0, 0.2316, 0], ["O", "4h", 0, 0.2178, 0.5], ["O", "8l", 0.0168, 0.2749, 0.7519]], "relaxed_in": "r²SCAN+U (U = 1.7 eV on Mn and 2.5 eV on Fe)", "starting_structure": "a calculated one from the Materials Project"}, "ground_state": {"method": "r²SCAN+U", "program": "dft", "energy_above_hull_meV_per_atom": 20, "band_gap_eV": 1.02, "magnetic_order": "antiferromagnetic"}, "notes_on_the_results": {"notes": ["The remaining notes are on the crystal's structure and ground state.", "The crystal's relaxation began in space group P2/c with 40 atoms in the primitive cell, and ended within 0.03 Å of the higher symmetry of space group Pmma.", "The crystal lies 20 meV per atom above another structure of this formula, one from the Materials Project in space group Pc."]}, "run_times": {"this_property": ["HSE06 single point with band energies (40 atoms, 16 k-points, bands at 5 k-points, spin-polarised): 3.1 min on 32 vCPUs (Intel Xeon)."]}}